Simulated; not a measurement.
{"formula": "K2Cu2NpS4", "space_group": "C2/m", "property": "magnetic ordering temperature, exchange couplings and magnons", "method": {"name": "r²SCAN fit to collinear orders' energies, with a classical Monte Carlo", "program": "The DFT code and UppASD 6.0.2", "known_error": "Our tests had too few crystals with such spins to give its error."}, "notes": ["These values belong to the calculated collinear order, which may well not be the real one, and another order would have others.", "The couplings are from the energies of collinear orders, with the relaxed crystal held. 14 runs were made, in cells of up to 36 atoms. The k-meshes have 24 to 64 points.", "The Curie–Weiss temperature is much rougher than an ordering temperature, and can have the wrong sign where couplings compete.", "With the same couplings, quantum spins S would have mean-field and Curie–Weiss temperatures (S + 1)/S times as large as these classical ones.", "The remaining notes are on the crystal's structure and ground state.", "A partly filled 5f shell has several states in r²SCAN, and a calculation can end in one that is up to 0.1 eV per atom above the lowest, with another gap and another ranking of the magnetic orders.", "The ground state's moments on neptunium are the spins alone, without the orbital moments that spin–orbit coupling brings. The real moments on neptunium, and their order, may be quite different, or they may vanish.", "r²SCAN puts the filled 5f levels of neptunium too high and the empty ones too low, so the real gap may be much wider than r²SCAN's.", "r²SCAN can choose the wrong magnetic order, or give one to a crystal that really has none."], "caution": "Some of these results are doubtful; see the notes after them.", "structure": {"cell": {"a": 14.307, "b": 3.946, "c": 7.553, "beta": 109.97}, "sites": [["K", "4i", 0.1361, 0, 0.5631], ["Cu", "4i", 0.3186, 0, 0.0135], ["Np", "2a", 0, 0, 0], ["S", "4i", 0.1997, 0, 0.1716], ["S", "4i", 0.478, 0, 0.2329]], "relaxed_in": "r²SCAN", "starting_structure": "a calculated one from the Alexandria database"}, "values": {"curie_temperature_K": null}, "ground_state": {"method": "r²SCAN", "program": "dft", "energy_above_hull_meV_per_atom": 0, "magnetic_order": "ferromagnetic", "kind_of_order_is_decided_in_this_method": false}, "notes_on_the_results": {"notes": ["The fit is too poor for any of the figures below to be given as a value. Such a misfit comes from couplings of more than two spins, from orbitals that are filled differently in different orders, or from longer couplings than could be fitted.", "They are fitted to E = −Σ J e·e over pairs of unit vectors, so a positive J favours parallel spins. There are 4 couplings, out to 7.9 Å, which take in those of longer bonds. Of the couplings, 3 are too small to tell from none, and taken as none. The fit misses the energies by 58 meV per spin, where those energies span 180 meV per spin. The spins are Np 3.0 μB, by the orders' net moments. Spin–orbit coupling is left out, and the functional describes the f moments of Np badly, so what follows may be far from the truth.", "The chief couplings in meV, each with the first atom's number of such neighbours: Np–Np −11.5 (4 at 7.42 Å).", "All of one atom's couplings add up to: Np −46.2 meV.", "Cooled in UppASD, the model ends in a spiral or canted state, 46 meV per spin below this order. In that state the Np–Np pairs at 7.42 Å that are parallel in this order have a mean cosine of −1.00. The gain is under twice what the fit misses its own energies by, so it doesn't show which state is really lower.", "In a classical Monte Carlo (UppASD) the cooled state orders at 75 K, against 179 K in mean field. That state isn't the collinear order that was calculated. In one direction its order has next to no stiffness, since its layers or chains are hardly coupled or since couplings cancel, and a lone layer or chain of such spins never quite orders. So the Monte Carlo's figure is only an estimate: the temperature at which the order spreads across the finite sample that was simulated, or across one of its layers. Whether and where the real crystal orders would depend on its anisotropy and on quantum fluctuations, which are left out. The Curie–Weiss temperature is −179 K for these classical spins.", "The remaining notes are on the crystal's structure and ground state.", "The magnetic order is undecided, since the lowest states are too close to rank with confidence."]}, "run_times": {"this_property": ["r²SCAN single point, 14 runs (spin-polarised): from 26 s (18 atoms, 48 k-points) to 5.7 min (18 atoms, 4×4×4 k-mesh) on 16 vCPUs, summing to 26 min.", "UppASD, classical Heisenberg Monte Carlo temperature scan with the model's ground state (1 spin and 2 couplings per cell, supercells of some thousands of spins): 88 s on 16 vCPUs (AMD EPYC).", "Together these used 7.3 vCPU-hours."]}}